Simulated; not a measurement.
{"formula": "NiGaCrO4", "space_group": "P4_122", "property": "refractive index and optical absorption", "method": {"name": "r²SCAN+U by independent particles, moved to HSE06's gap, without excitons, local fields, phonons or spin–orbit coupling", "program": "dft", "known_error": "We have no test on magnets, and in our tests on 54 other crystals with direct gaps over 1.2 eV, it missed the refractive index measured below the gap by 3% on average."}, "notes": ["In a magnet one shift for all transitions is crude, and those within an ion's own shell, which colour many such crystals, are missing. Its magnetic order, with its orbitals, has less symmetry than the given structure, and so adds to any difference between polarisations. Domains, or warmth, would average that part out.", "The onsets share the error of HSE06's gap. In our tests on 44 magnetic insulators of 3d metals, HSE06 missed the measured gap, mostly an edge of absorption, by 0.7 eV on average, and was usually too wide.", "The remaining notes are on the crystal's structure and ground state.", "In our tests on oxides, the gap in r²SCAN with a U missed measured ones by 0.5 eV on average, and was about as often too wide as too narrow.", "r²SCAN+U can choose the wrong magnetic order, or give one to a crystal that really has none."], "values": {"refractive_index_at_long_wavelengths": 2.03, "electronic_permittivity": 4.12, "refractive_index_at_589_nm": 2.07, "refractive_index_at_589_nm_by_polarisation": {"across c": 2.08, "along c": 2.07}, "birefringence_at_long_wavelengths": 0.004, "birefringence_at_589_nm": 0.005, "abbe_number": 33, "onset_of_direct_absorption_at_1_per_μm_eV": 4.69, "onset_above_band_gap_eV": 0.21, "onset_of_direct_absorption_at_10_per_μm_eV": 5.02, "direct_absorption_at_589_nm_per_μm": 0, "efficiency_of_an_ideal_solar_cell_0.5_μm_thick_by_direct_absorption_percent": 0.0}, "structure": {"cell": {"a": 5.854, "c": 8.258}, "sites": [["Ni", "4a", 0, 0.247, 0], ["Ga", "4c", 0.2503, 0.2503, 0.375], ["Cr", "4b", 0.5, 0.2481, 0], ["O", "8d", 0.0121, 0.2583, 0.7508], ["O", "8d", 0.2579, 0.4904, 0.9912]], "relaxed_in": "r²SCAN+U (U = 2.4 eV on Ni and 1 eV on Cr)", "starting_structure": "a calculated one from the Open Quantum Materials Database"}, "ground_state": {"method": "r²SCAN+U", "program": "dft", "energy_above_hull_meV_per_atom": 0, "magnetic_order": "antiferromagnetic"}, "notes_on_the_results": {"notes": ["Every transition is moved up by 1.23 eV, which makes the least direct gap 4.54 eV, as in HSE06. The band gap in HSE06 is 4.47 eV, and without phonons nothing is absorbed between the two.", "The transition across r²SCAN+U's least direct gap is forbidden or nearly so: its Kane energy 2|p|²/m is under 0.01 eV. The first transition at that point whose mean Kane energy is 1 eV or more lies 1.23 eV higher.", "Some polarisation reaches 1 per μm at 4.65 eV, and at 4.74 eV all of them do, a spread of 0.09 eV. By axis, it is first reached at 4.74 eV across c and 4.65 eV along c.", "Up to 12 eV, the mean ε₂, smoothed by 0.1 eV, has peaks of 5.1 at 7.2 eV and 5.6 at 8.6 eV."]}, "run_times": {"this_property": ["HSE06 single point with band energies (56 atoms, 8 k-points, bands at 2 k-points, spin-polarised): 71 s on 32 vCPUs (AMD EPYC).", "r²SCAN+U single point with independent-particle optics, 2 runs (56 atoms, 96 k-points, spin-polarised): 3.5 min (1 k-point for the optics, 159 empty bands) and 92 min (217 empty bands, k·p interpolation between the k-points) on 16 vCPUs (AMD EPYC).", "Together these used 26 vCPU-hours."]}}